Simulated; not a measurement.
{"formula": "MnAu2", "space_group": "I4/mmm", "property": "Raman spectrum", "method": {"name": "harmonic modes at Γ, from force constants by displacements in r²SCAN", "program": "The DFT code, with our own scripts for the modes and their symmetries", "known_error": "In our tests on 8 metals, half of 23 measured Raman lines were met within 2.1%, but three were 13 to 15% off."}, "notes": ["The lines' areas aren't calculated.", "Scattering by magnons is left out.", "The k-points can move a metal's low modes far: in our tests a denser mesh raised one by half in one metal, and made a large imaginary one real in another.", "The values leave out spin–orbit coupling.", "The remaining notes are on the crystal's structure and ground state.", "r²SCAN can give a metal moments that are too large, or that the real one lacks, and can choose the wrong order.", "r²SCAN's large moments on Mn made several metals' volumes over 5% too large in our tests."], "caution": "Some of these results are doubtful; see the notes after them.", "values": {"lines_allowed_by_symmetry": 2, "strongest_line_cm-1": null, "strongest_line_percent_of_area": null, "strongest_line_efficiency_1e-9_per_cm_per_sr": null, "total_efficiency_1e-9_per_cm_per_sr": null, "lines": [{"frequency_cm-1": 100, "symmetry": "Eg", "kinetic_energy_and_motion": "Au 100%"}, {"frequency_cm-1": 141, "symmetry": "A1g", "kinetic_energy_and_motion": "Au 100%"}], "optical_modes_by_where_symmetry_allows_them": {"Raman": "A1g + Eg", "infrared": "A2u + Eu"}}, "structure": {"cell": {"a": 3.387, "c": 8.754}, "sites": [["Mn", "2a", 0, 0, 0], ["Au", "4e", 0, 0, 0.3396]], "relaxed_in": "r²SCAN", "starting_structure": "a calculated one from the Materials Project"}, "ground_state": {"method": "r²SCAN", "program": "dft", "energy_above_hull_meV_per_atom": 0, "magnetic_order": "ferromagnetic", "kind_of_order_is_decided_in_this_method": false}, "notes_on_the_results": {"notes": ["In r²SCAN the crystal has no gap, so any laser would be in resonance.", "A separate calculation of its harmonic spectrum, by frozen waves, found no imaginary mode at its own wavevectors.", "The remaining notes are on the crystal's structure and ground state.", "The magnetic order is undecided, since the lowest states are too close to rank with confidence."]}, "run_times": {"this_property": ["r²SCAN finite-difference Γ-point phonons with their ground state (3 atoms, 4,000 k-points, spin-polarised): 2.0 min on 16 vCPUs (AMD EPYC)."]}}